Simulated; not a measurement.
{"formula": "Na2Mg2BiP", "space_group": "P4mm", "property": "effective masses", "method": {"name": "r²SCAN without spin–orbit coupling or phonons, as the bare bands' conductivity masses, averaged over each edge's carriers at 300 K", "program": "The DFT code and BoltzTraP2 26.3.1", "known_error": "In our tests on two lead chalcogenides, of whose gaps spin–orbit coupling takes much, masses without it were about four times the measured ones or more."}, "notes": ["A carrier's mass is the harmonic mean over directions.", "The distance to the next band is the least at one k-point, among the states within 0.1 eV of the edge.", "Coordinates of k are in the reciprocal axes of the conventional cell.", "The remaining notes are on the crystal's structure and ground state.", "The ground state's two gaps alone don't show whether spin–orbit coupling has inverted the bands.", "Without spin–orbit coupling, the gap in r²SCAN of a compound of Pb, Bi or Po can be far wider than the real one, as it is in PbTe and Bi₂Te₃.", "With spin–orbit coupling a gap in r²SCAN is usually too narrow, unless the bands are inverted, so it needn't be nearer the real one than the gap without."], "caution": "Some of these results are doubtful; see the notes after them.", "structure": {"cell": {"a": 4.505, "c": 7.382}, "sites": [["Na", "1a", 0, 0, 0], ["Na", "1b", 0.5, 0.5, 0.2686], ["Mg", "2c", 0.5, 0, 0.6664], ["Bi", "1a", 0, 0, 0.4188], ["P", "1b", 0.5, 0.5, 0.8578]], "relaxed_in": "r²SCAN", "starting_structure": "a calculated one from the Open Quantum Materials Database"}, "values": {"electron_mass_mₑ": 0.2, "electron_masses_by_direction_mₑ": {"in the ab plane": 0.18, "along c": 0.25}, "electron_density_of_states_mass_mₑ": 0.18, "effective_density_of_conduction_states_at_300_K_per_cm3": 2e+18, "conduction_bottom_at": "Γ", "distance_to_the_next_conduction_band_eV": 0.92, "hole_mass_mₑ": 0.45, "hole_masses_by_direction_mₑ": {"in the ab plane": 0.3, "along c": 10}, "hole_density_of_states_mass_mₑ": 5.2, "effective_density_of_valence_states_at_300_K_per_cm3": 3e+20, "valence_top_at": "near k = (0.3, 0, 0)", "distance_to_the_next_valence_band_eV": 0.0}, "ground_state": {"method": "r²SCAN", "program": "dft", "energy_above_hull_meV_per_atom": 46, "magnetic_order": "none"}, "notes_on_the_results": {"notes": ["Spin–orbit coupling, which is left out, takes much of HSE06's gap, so the real masses may be far from these, and even several times lighter.", "Spin–orbit coupling may invert these bands, which would make these masses false.", "With spin–orbit coupling the valence top is at Γ, so the holes' masses may differ from these."]}, "run_times": {"this_property": ["r²SCAN single point with band energies, 5 runs (6 atoms, 150 k-points): from 9 s (bands at 1 k-point) to 25 s (bands at 250 k-points) on 4 vCPUs (Intel Xeon), summing to 85 s.", "r²SCAN single point with band energies, 2 runs (6 atoms, 150 k-points, bands at 320 k-points): 11 to 14 s each on 16 vCPUs (Intel Xeon).", "BoltzTraP2, band interpolation and Boltzmann transport (6 atoms, 3 bands, 685 irreducible k-points): 22 s on 4 vCPUs (Intel Xeon).", "Together these used 14 vCPU-minutes."]}}